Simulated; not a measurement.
{"material": "amorphous Si₅₇H₄₃ at 2.143 g/cm³", "family": "covalent amorphous films", "design": {"base": "Si", "second": "H", "second_percent": 43, "third": null, "third_percent": 0, "fourth": null, "fourth_percent": 0, "packing": 103}, "nominal_atomic_percent": {"H": 43.0, "Si": 57.0}, "method": "One cell of this glass, which learned potentials quenched from the melt and DFT then relaxed. One cell's values scatter about the glass's. Springs hindered gas molecules from forming while it was hot, and where there is Si they also hinder any O from bonding to C or H. The density is an input. So fast a quench leaves far more dangling bonds than a real film has, and the composition may really crystallise or unmix. VASP then calculated the cells in r²SCAN+rVV10 at one k-point, without spin. A cell counts as relaxed if no force is over 0.15 eV/Å. A learned potential proposes how the ions follow a strain or a field, and directions in which it slides are pinned. That can leave one cell's modulus a fifth too high. The moduli are Voigt's averages, an upper bound. Neighbours are counted within 0.4 Å of the sum of their covalent radii but not across four-membered rings, and their means are over the atoms other than hydrogen. The mean bond length averages each kind of bond's median, and leaves out bonds to hydrogen. The formation energy is from the elements' crystals and molecules, whose runs had their own cutoff and k-meshes, with no correction. The electrons' responses are plain r²SCAN's. The spectrum is of independent electrons on a finer mesh, with the empty bands raised by HSE06's shift. The index is at 633 nm, from ε∞ in a finite field, with that spectrum's dispersion. A defect's absorption can pull a cell's index below √ε∞.", "check_against_measurements": {"summary": "Against measurements on deposited films, at their measured densities, this method's mean error, and its root-mean-square error in a change, were: Young's modulus 15% high and 31% (9 cases, and 4 with no value); index 31% high and 76% (10 cases, and 7 with no value); dielectric constant κ 4% low and 23% (13 cases, and 1 with no value). Over amorphous materials of all sorts, they were 1% high and 2% for 50 bond lengths, and 1% high and 13% for 53 coordination numbers. The index did no better than predicting no change. No formation energy or thermal conductivity was compared.", "properties": {"Young's modulus": {"bar": "missed, with an error in a change of 31%, against a bar of 22% and 143% for predicting no change", "least_change_taken_as_resolved": "37%"}, "dielectric constant κ": {"bar": "missed, with an error in a change of 23%, against a bar of 15% and 40% for predicting no change", "least_change_taken_as_resolved": "27%"}, "mean bond length": {"bar": "missed, with an error in a change of 2.7% among films, against a bar of 2% and 22% for predicting no change", "least_change_taken_as_resolved": "4%"}, "mean coordination number": {"bar": "missed, with an error in a change of 13% (15% among films), against a bar of 10% and 69% for predicting no change", "least_change_taken_as_resolved": "17%"}}, "failed": {"refractive index": "an error in a change of 76%, against a bar of 3.5% and 18% for predicting no change"}}, "atoms_in_the_cell": {"H": 62, "Si": 83}, "density_g_per_cm3": 2.143, "youngs_modulus_gpa": 73.689, "mean_coordination": 4.024, "mean_bond_length_angstrom": 2.304, "formation_energy_ev_per_atom": 0.236, "pressure_gpa": 7.496, "bulk_modulus_gpa": 64.195, "shear_modulus_gpa": 28.154, "failures": [], "structure_from_the_learned_potential": {"cubic_cell_side_angstrom": 12.286, "positions_angstrom": {"H": [[11.763, 0.62, 1.077], [4.403, 3.435, 6.783], [0.21, 4.484, 5.022], [5.637, 5.624, 8.365], [11.678, 7.592, 4.448], [11.09, 6.726, 11.963], [8.156, 6.06, 6.047], [6.849, 10.831, 11.582], [4.836, 6.173, 10.844], [8.51, 9.316, 6.586], [9.414, 10.764, 5.187], [4.664, 7.734, 3.93], [1.977, 11.408, 8.433], [2.767, 6.345, 10.757], [3.696, 7.78, 11.553], [1.194, 4.652, 10.525], [2.082, 3.595, 1.805], [2.76, 0.808, 7.179], [6.852, 10.53, 7.445], [0.176, 1.027, 7.932], [7.517, 5.556, 10.139], [9.959, 10.657, 1.62], [7.669, 6.859, 8.012], [10.449, 5.949, 5.489], [12.067, 4.571, 0.29], [5.683, 9.423, 3.736], [1.016, 8.395, 2.748], [2.41, 4.868, 0.332], [3.195, 6.569, 8.807], [7.58, 4.761, 7.759], [9.017, 7.501, 4.868], [4.122, 2.94, 1.025], [0.338, 0.053, 4.197], [1.062, 9.244, 9.028], [0.945, 3.274, 8.005], [0.778, 0.352, 6.418], [10.703, 5.084, 1.35], [10.5, 9.927, 3.872], [8.75, 9.909, 0.343], [7.596, 9.212, 8.551], [12.233, 11.217, 7.849], [1.637, 5.198, 3.458], [11.006, 5.069, 10.558], [6.383, 3.034, 1.301], [1.74, 3.229, 5.509], [9.49, 7.964, 11.571], [4.755, 3.925, 9.076], [5.965, 7.672, 9.46], [6.521, 10.618, 9.488], [8.35, 11.15, 8.617], [12.183, 5.049, 6.799], [5.026, 2.464, 2.942], [11.257, 3.034, 1.349], [10.972, 11.831, 3.146], [7.991, 7.575, 10.105], [8.978, 5.529, 9.455], [0.42, 6.834, 10.115], [5.823, 8.475, 11.416], [3.921, 4.532, 2.738], [0.192, 6.745, 1.616], [10.702, 9.167, 5.681], [3.927, 8.345, 9.485]], "Si": [[8.941, 1.305, 4.785], [8.479, 7.39, 0.211], [7.301, 11.538, 2.82], [11.758, 2.527, 2.652], [6.538, 11.002, 6.083], [3.753, 7.496, 2.776], [10.609, 8.905, 8.883], [3.767, 6.09, 5.815], [6.837, 1.307, 3.766], [8.596, 0.6, 1.479], [4.408, 3.554, 3.751], [12.263, 2.281, 10.769], [2.592, 2.429, 4.588], [10.38, 5.601, 2.684], [2.684, 5.636, 7.779], [5.409, 6.531, 1.558], [9.472, 12.06, 8.295], [8.864, 3.615, 12.221], [0.67, 7.635, 5.189], [5.037, 9.641, 5.054], [4.891, 7.942, 6.546], [10.198, 3.262, 7.639], [6.743, 6.046, 3.43], [11.391, 11.034, 9.05], [1.192, 9.807, 5.839], [5.169, 10.995, 9.052], [9.997, 12.012, 6.046], [8.473, 8.898, 9.701], [9.506, 6.416, 6.542], [1.753, 2.29, 2.428], [9.561, 7.676, 2.213], [4.272, 3.182, 11.864], [2.868, 1.588, 8.69], [6.418, 8.394, 0.496], [2.307, 2.212, 10.839], [10.683, 9.667, 2.433], [9.3, 3.486, 5.392], [3.032, 10.793, 4.863], [3.438, 0.608, 5.713], [0.596, 6.314, 7.115], [5.638, 4.926, 5.114], [8.008, 10.211, 4.535], [3.143, 9.079, 11.966], [8.273, 10.49, 11.362], [7.198, 3.984, 6.563], [3.699, 9.559, 1.854], [11.074, 4.03, 11.619], [10.103, 5.39, 8.526], [2.257, 6.394, 4.076], [11.751, 6.94, 8.988], [5.298, 5.275, 11.926], [4.009, 10.96, 11.021], [7.729, 2.751, 1.888], [5.811, 10.405, 1.536], [8.605, 1.875, 8.539], [6.558, 1.985, 7.5], [8.032, 2.083, 10.753], [0.842, 9.166, 12.105], [12.267, 11.775, 5.521], [5.077, 1.013, 9.021], [11.39, 0.485, 11.93], [4.984, 12.259, 0.396], [2.207, 12.274, 11.434], [0.626, 9.651, 2.053], [3.686, 3.6, 8.082], [12.145, 2.369, 8.445], [2.264, 11.083, 2.728], [9.155, 0.287, 11.576], [1.755, 5.604, 11.51], [8.015, 7.967, 3.871], [10.288, 0.839, 2.982], [1.879, 9.977, 8.028], [9.831, 8.663, 6.759], [0.26, 11.095, 11.007], [3.987, 9.174, 8.255], [5.745, 0.817, 5.729], [6.214, 6.973, 8.191], [7.598, 5.4, 11.611], [11.296, 4.173, 4.228], [5.793, 1.578, 11.174], [2.805, 0.512, 1.34], [8.446, 4.473, 3.28], [0.173, 6.986, 0.146]]}}, "structure_relaxed_by_dft": {"cubic_cell_side_angstrom": 12.286, "positions_angstrom": {"H": [[11.803, 0.685, 1.054], [4.56, 3.499, 6.866], [0.198, 4.538, 4.976], [5.584, 5.656, 8.354], [11.627, 7.587, 4.449], [11.078, 6.757, 11.966], [8.123, 6.149, 6.049], [6.909, 10.836, 11.616], [4.819, 6.151, 10.873], [8.569, 9.379, 6.613], [9.433, 10.791, 5.15], [4.678, 7.728, 3.961], [1.978, 11.475, 8.358], [2.731, 6.343, 10.689], [3.695, 7.74, 11.613], [1.165, 4.615, 10.577], [2.028, 3.632, 1.821], [2.714, 0.877, 7.192], [6.846, 10.526, 7.504], [0.028, 0.963, 7.9], [7.452, 5.48, 10.118], [9.932, 10.645, 1.677], [7.652, 6.895, 7.989], [10.441, 5.99, 5.529], [12.084, 4.498, 0.326], [5.741, 9.407, 3.792], [1.055, 8.423, 2.751], [2.441, 4.948, 0.355], [3.19, 6.633, 8.77], [7.59, 4.816, 7.754], [9.131, 7.52, 4.783], [4.078, 2.889, 1.056], [0.362, 0.042, 4.169], [1.056, 9.318, 9.045], [1.007, 3.172, 7.919], [0.774, 0.358, 6.409], [10.665, 5.11, 1.28], [10.486, 9.841, 3.917], [8.878, 9.875, 0.317], [7.619, 9.219, 8.503], [12.214, 11.201, 7.836], [1.637, 5.182, 3.436], [11.019, 5.087, 10.597], [6.339, 2.96, 1.195], [1.7, 3.21, 5.549], [9.512, 7.89, 11.494], [4.762, 3.991, 9.205], [5.957, 7.717, 9.458], [6.524, 10.543, 9.534], [8.313, 11.151, 8.609], [12.202, 4.999, 6.78], [5.007, 2.48, 2.953], [11.145, 2.986, 1.369], [10.988, 11.798, 3.173], [7.995, 7.544, 10.062], [8.978, 5.556, 9.543], [0.407, 6.824, 10.129], [5.776, 8.491, 11.376], [3.903, 4.567, 2.771], [0.216, 6.77, 1.619], [10.797, 9.178, 5.731], [3.891, 8.337, 9.499]], "Si": [[8.936, 1.319, 4.786], [8.458, 7.394, 0.136], [7.319, 11.502, 2.798], [11.728, 2.521, 2.658], [6.548, 11.012, 6.143], [3.763, 7.515, 2.803], [10.619, 8.891, 8.928], [3.755, 6.088, 5.791], [6.808, 1.243, 3.766], [8.62, 0.569, 1.474], [4.387, 3.565, 3.768], [12.276, 2.273, 10.711], [2.564, 2.448, 4.597], [10.326, 5.586, 2.625], [2.696, 5.658, 7.773], [5.4, 6.549, 1.555], [9.464, 12.03, 8.303], [8.885, 3.615, 12.244], [0.639, 7.621, 5.169], [5.069, 9.651, 5.094], [4.856, 7.947, 6.559], [10.215, 3.316, 7.658], [6.734, 6.039, 3.42], [11.392, 11.023, 9.052], [1.202, 9.8, 5.825], [5.196, 10.972, 9.06], [9.987, 12.023, 6.03], [8.458, 8.885, 9.679], [9.477, 6.466, 6.566], [1.729, 2.301, 2.421], [9.524, 7.666, 2.158], [4.266, 3.147, 11.894], [2.963, 1.649, 8.67], [6.4, 8.392, 0.445], [2.33, 2.198, 10.81], [10.669, 9.634, 2.458], [9.319, 3.49, 5.385], [3.052, 10.781, 4.84], [3.431, 0.605, 5.681], [0.59, 6.283, 7.098], [5.648, 4.925, 5.123], [7.974, 10.207, 4.553], [3.162, 9.067, 11.97], [8.323, 10.459, 11.367], [7.232, 3.992, 6.574], [3.685, 9.568, 1.869], [11.1, 4.008, 11.608], [10.055, 5.436, 8.559], [2.237, 6.394, 4.051], [11.763, 6.925, 8.978], [5.282, 5.242, 11.955], [4.045, 10.962, 11.046], [7.639, 2.671, 1.894], [5.814, 10.381, 1.531], [8.664, 1.88, 8.567], [6.616, 1.978, 7.502], [8.043, 2.072, 10.777], [0.86, 9.168, 12.102], [12.276, 11.773, 5.499], [5.135, 0.988, 9.003], [11.403, 0.503, 11.915], [4.993, 12.268, 0.437], [2.211, 12.255, 11.406], [0.61, 9.665, 2.055], [3.772, 3.673, 8.126], [12.157, 2.337, 8.397], [2.24, 11.101, 2.722], [9.176, 0.269, 11.567], [1.75, 5.619, 11.504], [8.032, 7.946, 3.872], [10.288, 0.801, 2.998], [1.878, 10.025, 8.021], [9.874, 8.697, 6.781], [0.258, 11.09, 11.014], [3.96, 9.186, 8.28], [5.722, 0.813, 5.762], [6.196, 6.996, 8.193], [7.579, 5.371, 11.599], [11.273, 4.222, 4.199], [5.797, 1.546, 11.174], [2.781, 0.513, 1.318], [8.409, 4.436, 3.23], [0.167, 7.003, 0.145]]}}, "run_times": ["melt and quenches on learned NEPs in LAMMPS, and an anneal on PET-MAD-S 1.6, 6 runs (144 to 145 atoms): 6,146 to 6,542 s each on 4 vCPUs (AMD EPYC).", "r²SCAN+rVV10 relaxation in VASP, 6 runs (144 to 145 atoms): 300 to 966 s each on 16 vCPUs (AMD EPYC, Intel Xeon).", "r²SCAN response to a field in VASP, with no result, 2 runs: 35 to 64 s each on 16 vCPUs (AMD EPYC, Intel Xeon).", "r²SCAN+rVV10 elastic constants in VASP, 6 runs (144 to 145 atoms): 503 to 1,052 s each on 16 vCPUs (AMD EPYC, Intel Xeon).", "HSE06 levels in VASP, 4 runs (144 atoms): 67 to 96 s each on 16 vCPUs (AMD EPYC).", "r²SCAN optical spectrum in VASP, 4 runs (144 atoms): 235 to 437 s each on 16 vCPUs (AMD EPYC, Intel Xeon).", "r²SCAN response to a field in VASP, 2 runs (144 atoms): 421 to 1,117 s each on 16 vCPUs (AMD EPYC, Intel Xeon).", "r²SCAN+rVV10 force constants in VASP, 2 runs (144 atoms): 391 to 628 s each on 16 vCPUs (AMD EPYC, Intel Xeon)."]}